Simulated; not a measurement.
{"material": "La₄Rh₃ on InGaP₂(001)", "family": "metallic compounds on III–V and II–VI semiconductors", "design": {"semiconductor": "InGaP2", "face": "(001)", "contact": "La4Rh3"}, "name": "La₄Rh₃ on InGaP₂(001)", "semiconductor": "InGaP2", "semiconductor_face": "(001)", "contact": "La4Rh3", "contact_structure": "relaxed from COD 1541074", "contact_space_group": "I-43d", "spin": "none, so any magnetic order is left out", "terminating_element": null, "segregated_element": null, "method": "Periodic cells of alternating semiconductor and contact, each with two interfaces and its own orientation of the contact, which takes the strain. The learned potential PET-MAD chose each cell's endings and arrangement. Our DFT code then relaxed all but the semiconductor's middle in r²SCAN (PAW, 480 eV). A barrier joins r²SCAN's Fermi level to the bulk's HSE06 band edges through the electrostatic potential in that middle, with spin–orbit coupling in the valence edge. It and the interface energy are means of the cell's two interfaces. The interface energy is against the bulk semiconductor and the strained contact, whose strain energy is the learned potential's, at the chemical potentials given, which are in the middle of any range that is left free, and against the pure element for any added atoms. That with no reservoir has each cell at the potentials that favour it least, of those that the two crystals allow with the difference between the two mixed elements held as given. A relaxation has settled once its forces are under 0.12 eV/Å and the next step promises under 0.03 eV, or once they are under 0.35 eV/Å and two steps have gained under 0.03 eV.", "check_against_measurements": {"summary": "This method failed its comparison with measurements on such contacts. Against 47 published barriers of cleanly laid contacts on III–V crystals, nearly all pure metals and two on an antimony-covered face, it was 0.30 eV off (root mean square), and 0.19 eV too low on average. The difference between two contacts on one crystal was 0.22 eV off, which is worse than the 0.17 eV of predicting none, though the difference between two semiconductors under one metal did beat that. These compounds, the ordered alloys and interface energies are unchecked. So these values are this method's, and aren't known to be a real contact's.", "properties": {}}, "notes": ["every interface is clean and at 0 K; the search lets the outer 3 to 4 Å of each crystal mix, which for a reactive metal can take up most or all of the contact, as that may be only 11 Å thick", "the search is short and can miss the lowest arrangement, and the barriers have no image lowering or band bending", "the k-mesh is shifted to leave out the zone's centre, so states at a band's very edge aren't sampled; a negative barrier means that the Fermi level lies in the band, and its size is rough", "VASP supplied the band edges' small steps from the k-mesh to the true extrema, and the spin–orbit shift", "the two mixed elements' chemical potentials differ as the energies of formation of InP and GaP do, or as nearly as the contact allows", "InGaP₂ is an ordered crystal, which stands for the alloy with equal parts"], "caution": "Some of these results are doubtful; see the notes after them.", "electron_barrier_eV": 0.45, "hole_barrier_eV": 1.29, "hse06_band_gap_eV": 1.73, "interface_energy_J_per_m2": -1.38, "interface_energy_with_no_reservoir_J_per_m2": -0.98, "values_are": "means over the cells", "cells_without_a_result": 0, "barrier_standard_error_eV": 0.22, "barrier_standard_error_is": "from these cells' scatter", "chemical_potentials_against_the_elements_eV": {"In": -0.35, "Ga": -0.64, "P": -0.35, "La": -0.65, "Rh": -0.87}, "cells": [{"contact_face": "(100)", "contact_strains_percent": [-0.5, -0.5], "area_angstrom2": 80.1, "formula": "Ga20In20La27P46Rh17", "electron_barrier_eV": 0.23, "hole_barrier_eV": 1.5, "interface_energy_J_per_m2": -1.49, "rough_electron_barriers_at_the_semiconductors_upper_and_lower_faces_from_the_field_in_its_middle_eV": [-0.13, 0.59], "k_mesh": [4, 4, 1], "largest_force_eV_per_angstrom": 0.132, "relaxation_settled": true, "thickest_mixed_layer_angstrom": 5.6, "contact_atoms": 44, "contact_atoms_over_3.6_angstrom_from_the_semiconductors": 12, "structure_from_the_learned_potential": {"lattice_angstrom": [[4.002, 8.004, 0.0], [-8.004, 4.002, 0.0], [-0.4, -4.713, 37.909]], "species": ["Rh", "La", "La", "P", "Rh", "La", "P", "P", "Rh", "Rh", "La", "La", "La", "P", "Rh", "La", "P", "P", "La", "In", "In", "In", "La", "In", "In", "P", "P", "P", "P", "P", "Ga", "Ga", "Ga", "Ga", "Ga", "P", "P", "P", "P", "P", "In", "In", "In", "In", "In", "P", "P", "P", "P", "P", "Ga", "Ga", "Ga", "Ga", "Ga", "P", "P", "P", "P", "P", "In", "In", "In", "In", "In", "P", "P", "P", "P", "P", "Ga", "Ga", "Ga", "Ga", "Ga", "P", "P", "P", "P", "P", "In", "In", "In", "In", "In", "P", "P", "P", "P", "P", "Ga", "Ga", "Ga", "Ga", "Ga", "La", "La", "La", "P", "P", "P", "P", "La", "La", "P", "Rh", "La", "La", "Rh", "Rh", "La", "Rh", "La", "Rh", "La", "Rh", "La", "La", "Rh", "Rh", "La", "La", "Rh", "La", "La", "Rh", "Rh", "La", "La", "Rh"], "cartesian_positions_angstrom": [[-3.556, 4.468, -16.795], [-5.568, 6.26, -16.133], [-1.629, 6.015, -15.532], [-7.951, 4.381, -15.844], [-3.704, 8.402, -15.498], [-1.72, 10.475, -15.234], [-2.947, 3.31, -14.669], [2.021, 4.948, -14.596], [3.179, 6.922, -14.324], [-6.736, 4.908, -13.837], [-0.182, 3.241, -13.419], [0.778, 8.236, -13.437], [-3.617, 8.012, -12.831], [-1.074, 5.914, -12.347], [1.426, 5.713, -12.339], [-3.682, 4.196, -12.033], [-1.429, 9.89, -12.272], [-5.841, 6.098, -11.976], [-3.818, 11.52, -11.701], [-1.889, 2.055, -10.153], [-1.974, 6.624, -9.9], [1.456, 7.216, -10.073], [1.73, 4.086, -9.851], [-1.891, 9.473, -9.718], [-5.915, 4.789, -9.526], [-4.196, 10.027, -8.565], [0.017, 1.985, -8.383], [-3.98, 5.987, -8.385], [-0.05, 6.028, -8.308], [-3.83, 2.007, -8.337], [-3.977, 3.978, -7.005], [-4.017, 8.065, -7.085], [-0.039, -0.056, -7.058], [-0.018, 3.981, -6.975], [0.045, 8.036, -6.975], [-6.018, 3.991, -5.749], [2.015, 4.004, -5.734], [2.024, 7.994, -5.691], [-1.995, 4.003, -5.7], [-2.017, 8.024, -5.75], [-2.001, 10.005, -4.164], [-6.003, 6.003, -4.164], [2.001, 6.003, -4.164], [-2.001, 2.001, -4.164], [-2.001, 6.003, -4.164], [0.0, 10.005, -2.616], [-4.002, 6.003, -2.616], [-4.002, 10.005, -2.616], [0.0, 2.001, -2.616], [0.0, 6.003, -2.616], [-4.002, 4.002, -1.308], [-4.002, 8.004, -1.308], [0.0, 0.0, -1.308], [0.0, 4.002, -1.308], [0.0, 8.004, -1.308], [-6.003, 4.002, 0.0], [2.001, 4.002, 0.0], [2.001, 8.004, 0.0], [-2.001, 4.002, 0.0], [-2.001, 8.004, 0.0], [-2.001, 10.005, 1.549], [-6.003, 6.003, 1.549], [2.001, 6.003, 1.549], [-2.001, 2.001, 1.549], [-2.001, 6.003, 1.549], [0.0, 10.005, 3.098], [-4.002, 6.003, 3.098], [-4.002, 10.005, 3.098], [0.0, 2.001, 3.098], [0.0, 6.003, 3.098], [-4.002, 4.002, 4.406], [-4.002, 8.004, 4.406], [0.0, 0.0, 4.406], [0.0, 4.002, 4.406], [0.0, 8.004, 4.406], [-6.006, 3.936, 5.713], [2.011, 4.034, 5.743], [1.996, 8.012, 5.719], [-1.996, 4.002, 5.722], [-2.008, 7.994, 5.755], [-2.039, 2.006, 7.241], [-6.002, 5.966, 7.162], [-1.988, 5.984, 7.269], [2.032, 6.059, 7.287], [-2.045, 9.972, 7.322], [-4.04, 5.934, 8.866], [-4.005, 2.12, 8.869], [-0.002, 5.979, 8.862], [-4.021, 10.005, 8.997], [0.015, 1.856, 8.809], [-4.753, 7.887, 10.048], [-0.312, 8.148, 10.21], [0.704, 3.85, 9.874], [-4.736, 4.032, 10.228], [-7.294, 4.015, 10.24], [-2.215, 6.023, 11.23], [1.808, 6.222, 11.498], [-1.925, 2.048, 11.23], [-4.166, 7.962, 12.416], [-0.028, 4.001, 12.1], [-3.848, 3.988, 12.57], [3.856, 8.012, 12.567], [-2.051, 9.888, 12.26], [-6.142, 6.027, 13.273], [0.27, 7.313, 13.867], [-3.666, 1.722, 13.507], [-1.278, 4.868, 14.523], [2.846, 5.436, 15.027], [-3.656, 6.833, 14.533], [-3.277, 11.398, 14.846], [-1.632, 0.954, 15.234], [0.507, 6.504, 16.227], [-4.718, 3.801, 15.58], [-3.003, 2.468, 17.134], [-1.599, 8.315, 15.932], [-2.568, 5.318, 16.869], [-4.81, 6.741, 17.548], [-0.213, 3.574, 17.803], [2.25, 5.332, 17.994], [0.864, 1.204, 17.227], [-2.039, 0.312, 18.677], [-3.207, 10.602, 18.348], [-4.901, 1.247, 18.812], [-3.628, 3.673, 19.62], [-1.356, 6.485, 19.063], [-3.641, 7.874, 19.808], [-1.092, 3.62, 20.905], [1.793, 5.456, 20.816], [1.336, 1.858, 20.71], [0.071, -0.318, 21.476]]}, "structure_relaxed_in_r2scan": {"lattice_angstrom": [[4.002, 8.004, 0.0], [-8.004, 4.002, 0.0], [-0.58, -4.652, 38.028]], "species": ["Rh", "La", "La", "P", "Rh", "La", "P", "P", "Rh", "Rh", "La", "La", "La", "P", "Rh", "La", "P", "P", "La", "In", "In", "In", "La", "In", "In", "P", "P", "P", "P", "P", "Ga", "Ga", "Ga", "Ga", "Ga", "P", "P", "P", "P", "P", "In", "In", "In", "In", "In", "P", "P", "P", "P", "P", "Ga", "Ga", "Ga", "Ga", "Ga", "P", "P", "P", "P", "P", "In", "In", "In", "In", "In", "P", "P", "P", "P", "P", "Ga", "Ga", "Ga", "Ga", "Ga", "P", "P", "P", "P", "P", "In", "In", "In", "In", "In", "P", "P", "P", "P", "P", "Ga", "Ga", "Ga", "Ga", "Ga", "La", "La", "La", "P", "P", "P", "P", "La", "La", "P", "Rh", "La", "La", "Rh", "Rh", "La", "Rh", "La", "Rh", "La", "Rh", "La", "La", "Rh", "Rh", "La", "La", "Rh", "La", "La", "Rh", "Rh", "La", "La", "Rh"], "cartesian_positions_angstrom": [[-3.586, 4.592, -16.896], [-5.581, 6.305, -16.189], [-1.599, 6.018, -15.517], [-8.044, 4.493, -15.733], [-3.773, 8.443, -15.426], [-1.794, 10.513, -15.308], [-3.026, 3.326, -14.775], [1.952, 5.03, -14.58], [3.158, 7.005, -14.187], [-6.683, 4.868, -13.811], [-0.199, 3.188, -13.659], [0.72, 8.327, -13.599], [-3.709, 8.039, -12.812], [-1.196, 5.817, -12.372], [1.216, 5.838, -12.381], [-3.717, 4.206, -12.127], [-1.545, 9.938, -12.285], [-5.902, 6.119, -11.977], [-3.858, 11.688, -11.542], [-1.941, 2.192, -10.083], [-1.967, 6.498, -9.892], [1.288, 7.38, -10.181], [1.426, 4.181, -10.09], [-1.879, 9.363, -9.741], [-5.823, 4.83, -9.482], [-4.193, 9.972, -8.613], [0.043, 1.971, -8.374], [-3.942, 6.021, -8.307], [-0.009, 6.052, -8.267], [-3.884, 2.012, -8.3], [-3.976, 4.005, -6.997], [-4.024, 8.083, -7.09], [-0.025, -0.092, -7.115], [0.014, 3.964, -6.978], [0.034, 8.056, -6.946], [-6.022, 3.992, -5.736], [2.021, 4.005, -5.705], [2.042, 7.989, -5.694], [-1.978, 3.997, -5.695], [-2.025, 8.026, -5.721], [-2.001, 10.005, -4.164], [-6.003, 6.003, -4.164], [2.001, 6.003, -4.164], [-2.001, 2.001, -4.164], [-2.001, 6.003, -4.164], [0.0, 10.005, -2.616], [-4.002, 6.003, -2.616], [-4.002, 10.005, -2.616], [0.0, 2.001, -2.616], [0.0, 6.003, -2.616], [-4.002, 4.002, -1.308], [-4.002, 8.004, -1.308], [0.0, 0.0, -1.308], [0.0, 4.002, -1.308], [0.0, 8.004, -1.308], [-6.003, 4.002, 0.0], [2.001, 4.002, 0.0], [2.001, 8.004, 0.0], [-2.001, 4.002, 0.0], [-2.001, 8.004, 0.0], [-2.001, 10.005, 1.549], [-6.003, 6.003, 1.549], [2.001, 6.003, 1.549], [-2.001, 2.001, 1.549], [-2.001, 6.003, 1.549], [0.0, 10.005, 3.098], [-4.002, 6.003, 3.098], [-4.002, 10.005, 3.098], [0.0, 2.001, 3.098], [0.0, 6.003, 3.098], [-4.002, 4.002, 4.406], [-4.002, 8.004, 4.406], [0.0, 0.0, 4.406], [0.0, 4.002, 4.406], [0.0, 8.004, 4.406], [-6.002, 3.934, 5.7], [2.01, 4.065, 5.747], [1.997, 8.023, 5.71], [-1.992, 4.029, 5.713], [-2.003, 7.974, 5.738], [-2.019, 2.03, 7.234], [-5.924, 5.976, 7.148], [-1.958, 5.985, 7.322], [2.015, 6.098, 7.339], [-2.047, 9.947, 7.307], [-4.011, 5.939, 8.893], [-4.022, 2.11, 8.826], [0.003, 6.05, 8.938], [-3.999, 9.999, 8.966], [0.087, 1.89, 8.74], [-4.7, 7.909, 10.026], [-0.409, 8.27, 10.301], [0.759, 3.884, 9.819], [-4.758, 4.001, 10.15], [-7.312, 4.024, 10.16], [-2.188, 6.038, 11.344], [1.762, 6.253, 11.507], [-1.86, 2.086, 11.017], [-4.231, 7.932, 12.394], [-0.0, 3.952, 12.06], [-3.842, 3.788, 12.434], [3.796, 8.072, 12.463], [-2.211, 9.919, 12.267], [-6.153, 5.972, 13.229], [0.313, 7.104, 13.846], [-3.752, 1.355, 13.048], [-1.35, 4.765, 14.491], [2.777, 5.403, 15.065], [-3.56, 6.797, 14.452], [-3.299, 11.411, 14.781], [-1.736, 0.99, 15.166], [0.552, 6.498, 16.228], [-4.699, 3.615, 15.395], [-2.913, 2.686, 17.021], [-1.599, 8.264, 15.771], [-2.531, 5.45, 16.843], [-4.976, 6.495, 17.369], [-0.192, 3.739, 17.868], [2.29, 5.222, 18.022], [0.716, 1.109, 17.265], [-2.038, 0.328, 18.647], [-3.111, 10.498, 18.356], [-4.676, 1.464, 18.779], [-3.59, 3.755, 19.781], [-1.753, 6.808, 19.138], [-4.175, 7.656, 20.0], [-0.938, 3.753, 20.946], [1.513, 5.539, 20.814], [1.288, 1.87, 20.777], [-0.176, -0.24, 21.594]]}}, {"contact_face": "(100)", "contact_strains_percent": [-0.5, -0.5], "area_angstrom2": 80.1, "formula": "Ga20In20La30P45Rh21", "electron_barrier_eV": 0.66, "hole_barrier_eV": 1.07, "interface_energy_J_per_m2": -1.27, "k_mesh": [4, 4, 1], "largest_force_eV_per_angstrom": 0.085, "relaxation_settled": true, "thickest_mixed_layer_angstrom": 5.1, "contact_atoms": 51, "contact_atoms_over_3.6_angstrom_from_the_semiconductors": 22, "structure_from_the_learned_potential": {"lattice_angstrom": [[4.002, 8.004, 0.0], [-8.004, 4.002, 0.0], [0.226, 2.873, 39.847]], "species": ["Rh", "Rh", "La", "La", "P", "Rh", "La", "La", "Rh", "La", "P", "P", "Rh", "P", "La", "La", "P", "La", "La", "In", "In", "In", "In", "In", "P", "P", "P", "P", "P", "Ga", "Ga", "Ga", "Ga", "Ga", "P", "P", "P", "P", "P", "In", "In", "In", "In", "In", "P", "P", "P", "P", "P", "Ga", "Ga", "Ga", "Ga", "Ga", "P", "P", "P", "P", "P", "In", "In", "In", "In", "In", "P", "P", "P", "P", "P", "Ga", "Ga", "Ga", "Ga", "Ga", "P", "P", "P", "P", "P", "In", "In", "In", "In", "In", "P", "P", "P", "P", "P", "La", "Ga", "Ga", "Ga", "Ga", "Ga", "P", "P", "La", "La", "P", "La", "La", "La", "P", "Rh", "Rh", "P", "Rh", "La", "Rh", "Rh", "La", "Rh", "La", "Rh", "La", "La", "Rh", "Rh", "La", "La", "Rh", "La", "La", "Rh", "Rh", "La", "La", "Rh", "La", "La", "Rh", "Rh", "La", "La", "Rh"], "cartesian_positions_angstrom": [[-6.42, 4.718, -17.061], [-2.86, 8.362, -15.728], [-3.037, 3.413, -16.181], [-5.415, 6.766, -15.655], [-2.369, 6.111, -14.855], [2.506, 5.614, -14.543], [-2.94, 11.037, -14.769], [-0.161, 8.133, -14.292], [-0.142, 1.624, -14.754], [-0.135, 4.258, -13.182], [-2.119, 2.084, -13.578], [-6.327, 5.768, -13.099], [-2.038, 6.233, -12.457], [1.778, 6.414, -12.435], [-4.059, 8.016, -12.573], [-3.928, 4.106, -12.347], [-1.825, 9.869, -12.154], [3.694, 8.408, -11.601], [-0.097, 7.991, -10.621], [-2.1, 5.492, -9.879], [1.994, 5.143, -9.978], [-5.846, 6.079, -9.845], [-2.039, 2.601, -9.896], [-1.948, 10.873, -9.72], [0.031, 5.96, -8.433], [-4.045, 10.05, -8.483], [-0.002, 1.976, -8.413], [-4.001, 2.01, -8.294], [-3.935, 6.014, -8.2], [-4.011, 4.026, -6.921], [-3.94, 8.066, -7.034], [-0.069, 0.004, -7.062], [0.016, 3.967, -7.048], [0.005, 7.971, -7.021], [-6.063, 3.993, -5.72], [2.029, 4.016, -5.745], [1.987, 8.004, -5.721], [-1.968, 3.994, -5.708], [-1.976, 8.009, -5.714], [-2.001, 10.005, -4.164], [-6.003, 6.003, -4.164], [2.001, 6.003, -4.164], [-2.001, 2.001, -4.164], [-2.001, 6.003, -4.164], [0.0, 10.005, -2.616], [-4.002, 6.003, -2.616], [-4.002, 10.005, -2.616], [0.0, 2.001, -2.616], [0.0, 6.003, -2.616], [-4.002, 4.002, -1.308], [-4.002, 8.004, -1.308], [0.0, 0.0, -1.308], [0.0, 4.002, -1.308], [0.0, 8.004, -1.308], [-6.003, 4.002, 0.0], [2.001, 4.002, 0.0], [2.001, 8.004, 0.0], [-2.001, 4.002, 0.0], [-2.001, 8.004, 0.0], [-2.001, 10.005, 1.549], [-6.003, 6.003, 1.549], [2.001, 6.003, 1.549], [-2.001, 2.001, 1.549], [-2.001, 6.003, 1.549], [0.0, 10.005, 3.098], [-4.002, 6.003, 3.098], [-4.002, 10.005, 3.098], [0.0, 2.001, 3.098], [0.0, 6.003, 3.098], [-4.002, 4.002, 4.406], [-4.002, 8.004, 4.406], [0.0, 0.0, 4.406], [0.0, 4.002, 4.406], [0.0, 8.004, 4.406], [-6.003, 3.886, 5.706], [2.016, 4.043, 5.737], [1.998, 8.047, 5.697], [-2.01, 4.006, 5.699], [-2.006, 7.993, 5.741], [-6.02, 5.917, 7.121], [-2.099, 2.035, 7.263], [-1.888, 5.973, 7.273], [2.022, 6.118, 7.273], [-2.136, 9.94, 7.368], [-0.044, 2.083, 8.706], [-3.929, 6.058, 8.804], [-0.097, 10.005, 8.885], [0.084, 5.925, 8.885], [-4.088, 9.998, 9.039], [-6.07, 7.756, 9.947], [-0.087, 0.195, 9.999], [-4.141, 4.097, 10.062], [-0.179, 7.927, 10.071], [-2.675, 7.185, 10.978], [-2.198, 4.549, 11.493], [-6.122, 4.43, 11.491], [1.931, 8.156, 11.589], [-4.077, 10.074, 12.236], [-4.124, 2.134, 12.475], [1.724, 4.209, 12.686], [-0.229, 6.327, 12.883], [-0.198, 2.049, 13.204], [-4.31, 6.162, 13.555], [-2.249, 4.024, 13.846], [-6.281, 3.566, 13.8], [1.735, 8.113, 14.004], [-2.7, 9.463, 15.0], [-0.794, 8.164, 15.173], [2.042, 4.938, 15.451], [-1.658, 5.43, 15.549], [-6.302, 6.081, 15.732], [-4.371, 3.322, 16.041], [-3.423, 7.39, 15.96], [-4.128, 11.899, 16.202], [-2.563, 1.156, 16.566], [-0.925, 3.397, 17.043], [-0.058, 7.091, 17.6], [2.413, 5.777, 18.123], [-3.272, 5.272, 17.834], [-2.846, 9.036, 18.172], [-5.569, 6.636, 18.37], [-5.906, 3.771, 18.805], [-3.663, 2.486, 19.621], [3.155, 8.462, 19.556], [-0.231, 3.094, 19.987], [-0.839, 7.887, 20.423], [-2.275, 5.532, 20.267], [1.56, 5.452, 20.652], [-3.982, 7.682, 21.019], [-2.628, 9.829, 21.719], [-5.945, 5.175, 21.54], [-4.033, 3.497, 22.635], [3.277, 8.156, 22.535], [-1.153, 2.913, 22.696], [0.47, 8.342, 22.931], [-0.262, 5.742, 22.641]]}, "structure_relaxed_in_r2scan": {"lattice_angstrom": [[4.002, 8.004, 0.0], [-8.004, 4.002, 0.0], [0.208, 2.874, 40.188]], "species": ["Rh", "Rh", "La", "La", "P", "Rh", "La", "La", "Rh", "La", "P", "P", "Rh", "P", "La", "La", "P", "La", "La", "In", "In", "In", "In", "In", "P", "P", "P", "P", "P", "Ga", "Ga", "Ga", "Ga", "Ga", "P", "P", "P", "P", "P", "In", "In", "In", "In", "In", "P", "P", "P", "P", "P", "Ga", "Ga", "Ga", "Ga", "Ga", "P", "P", "P", "P", "P", "In", "In", "In", "In", "In", "P", "P", "P", "P", "P", "Ga", "Ga", "Ga", "Ga", "Ga", "P", "P", "P", "P", "P", "In", "In", "In", "In", "In", "P", "P", "P", "P", "P", "La", "Ga", "Ga", "Ga", "Ga", "Ga", "P", "P", "La", "La", "P", "La", "La", "La", "P", "Rh", "Rh", "P", "Rh", "La", "Rh", "Rh", "La", "Rh", "La", "Rh", "La", "La", "Rh", "Rh", "La", "La", "Rh", "La", "La", "Rh", "Rh", "La", "La", "Rh", "La", "La", "Rh", "Rh", "La", "La", "Rh"], "cartesian_positions_angstrom": [[-6.316, 4.757, -17.002], [-2.788, 8.274, -15.725], [-3.018, 3.476, -16.351], [-5.307, 6.842, -15.788], [-2.286, 6.079, -14.841], [2.535, 5.728, -14.595], [-2.996, 10.992, -14.729], [-0.103, 8.121, -14.385], [-0.08, 1.619, -14.839], [-0.11, 4.284, -13.388], [-2.125, 2.122, -13.788], [-6.227, 5.758, -13.253], [-2.035, 6.191, -12.422], [1.762, 6.381, -12.425], [-4.072, 7.916, -12.542], [-3.845, 4.017, -12.391], [-1.808, 9.809, -12.169], [3.611, 8.519, -11.801], [-0.121, 7.94, -10.64], [-2.084, 5.38, -9.87], [2.018, 5.12, -9.956], [-5.91, 6.064, -9.858], [-2.06, 2.475, -9.861], [-2.007, 10.931, -9.775], [0.028, 5.946, -8.416], [-4.036, 10.037, -8.452], [-0.018, 2.009, -8.352], [-4.067, 2.018, -8.305], [-3.95, 5.994, -8.231], [-4.04, 4.02, -6.931], [-3.94, 8.051, -7.052], [-0.082, -0.002, -7.07], [0.027, 3.97, -7.011], [-0.013, 7.978, -7.024], [-6.079, 3.995, -5.707], [2.043, 4.017, -5.725], [1.968, 8.004, -5.718], [-1.988, 3.998, -5.705], [-1.984, 8.002, -5.708], [-2.001, 10.005, -4.164], [-6.003, 6.003, -4.164], [2.001, 6.003, -4.164], [-2.001, 2.001, -4.164], [-2.001, 6.003, -4.164], [0.0, 10.005, -2.616], [-4.002, 6.003, -2.616], [-4.002, 10.005, -2.616], [0.0, 2.001, -2.616], [0.0, 6.003, -2.616], [-4.002, 4.002, -1.308], [-4.002, 8.004, -1.308], [0.0, 0.0, -1.308], [0.0, 4.002, -1.308], [0.0, 8.004, -1.308], [-6.003, 4.002, 0.0], [2.001, 4.002, 0.0], [2.001, 8.004, 0.0], [-2.001, 4.002, 0.0], [-2.001, 8.004, 0.0], [-2.001, 10.005, 1.549], [-6.003, 6.003, 1.549], [2.001, 6.003, 1.549], [-2.001, 2.001, 1.549], [-2.001, 6.003, 1.549], [0.0, 10.005, 3.098], [-4.002, 6.003, 3.098], [-4.002, 10.005, 3.098], [0.0, 2.001, 3.098], [0.0, 6.003, 3.098], [-4.002, 4.002, 4.406], [-4.002, 8.004, 4.406], [0.0, 0.0, 4.406], [0.0, 4.002, 4.406], [0.0, 8.004, 4.406], [-6.005, 3.898, 5.707], [2.01, 4.044, 5.726], [1.998, 8.062, 5.689], [-2.008, 4.007, 5.692], [-2.006, 7.996, 5.729], [-6.034, 5.928, 7.132], [-2.084, 2.043, 7.271], [-1.907, 5.973, 7.265], [1.998, 6.123, 7.256], [-2.117, 9.941, 7.362], [-0.051, 2.111, 8.742], [-3.949, 6.049, 8.784], [-0.081, 9.994, 8.866], [0.054, 5.922, 8.865], [-4.085, 10.007, 8.978], [-6.07, 7.807, 9.934], [-0.103, 0.182, 9.986], [-4.178, 4.08, 10.048], [-0.154, 7.927, 10.076], [-2.703, 7.166, 10.885], [-2.211, 4.597, 11.432], [-6.144, 4.394, 11.494], [1.956, 8.092, 11.579], [-4.042, 9.98, 12.173], [-4.098, 2.108, 12.542], [1.69, 4.216, 12.684], [-0.235, 6.36, 12.906], [-0.185, 2.003, 13.193], [-4.336, 6.155, 13.48], [-2.244, 3.996, 13.754], [-6.271, 3.55, 13.77], [1.817, 8.032, 14.018], [-2.601, 9.55, 15.042], [-0.741, 8.211, 15.054], [2.026, 4.836, 15.462], [-1.634, 5.425, 15.397], [-6.33, 5.968, 15.662], [-4.349, 3.45, 16.054], [-3.412, 7.451, 15.706], [-4.21, 11.86, 16.206], [-2.639, 1.351, 16.512], [-0.868, 3.473, 17.136], [0.079, 7.228, 17.634], [2.274, 5.591, 18.189], [-2.836, 5.752, 17.773], [-2.961, 8.936, 18.185], [-5.527, 6.326, 18.35], [-6.182, 3.594, 19.01], [-3.717, 2.517, 19.66], [3.13, 8.425, 19.684], [-0.295, 3.039, 19.906], [-0.688, 7.966, 20.496], [-2.198, 5.615, 20.303], [1.503, 5.257, 20.803], [-3.993, 7.646, 21.345], [-2.642, 9.838, 21.788], [-5.977, 5.194, 21.861], [-4.001, 3.351, 22.795], [3.408, 8.181, 22.827], [-1.094, 2.939, 22.79], [0.478, 8.378, 23.094], [-0.226, 5.798, 22.876]]}}], "notes_on_the_results": {"notes": ["in cells 1 and 2 the two interfaces together are rich in the semiconductor's anions, as the search could choose among a face's endings and add atoms; a real contact with fewer to draw on could have another barrier", "at electron barriers under 0.15 eV the Fermi level is inside r²SCAN's own conduction band, whose electrons may hold the barrier up", "in all of its cells the two crystals have mixed, so the interface isn't abrupt: the barrier there is that of the mixed layer found, and not of the contact's own crystal and face, and the interface energy includes the heat of that reaction, as far as this thin cell and short search let it go", "the search could add or remove atoms at the chemical potentials given, as if from a reservoir, and the interface energy includes what that gained; had the two crystals been their only source, with pure elements left over or the alloy's proportions shifted, the same cells would give −0.98 J/m², or less if those elements reacted in turn", "in cell 1 the thin contact has sheared, changed its structure or lost its order, as most atoms in its middle have left its crystal's sites, and the interface energy includes what that gained", "along (001) this ordered alloy is a stack of pure planes, and the search tried only three of each face's four endings, so which parent compound's layer meets the contact, and a surplus of up to a plane, may come from that limit or from only a slight preference"]}, "run_times": ["structure search with the learned potential PET-MAD, 2 runs (130 to 136 atoms): 552 to 800 s each on 16 vCPUs (AMD EPYC).", "r²SCAN relaxation in our DFT code, 2 runs (130 to 136 atoms): 442 to 641 s each on 16 vCPUs (AMD EPYC).", "r²SCAN single point in our DFT code (130 atoms): 1,821 s on 16 vCPUs (AMD EPYC).", "r²SCAN single point in our DFT code (136 atoms): 263 s on 16 vCPUs (AMD EPYC)."]}